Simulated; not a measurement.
{"formula": "CeMnSi", "space_group": "P4/nmm", "property": "magnetocrystalline anisotropy and orbital moments", "method": {"name": "r²SCAN with spin–orbit coupling, by second variation with a local stand-in for r²SCAN's exchange–correlation kernel in the spins' response", "program": "dft", "known_error": "Our tests hardly cover such a crystal, and so don't give its error."}, "notes": ["These values belong to the calculated collinear order, which may well not be the real one, and another order would have others.", "None of the figures below is given as a value, since its Ce has a 4f moment, which semilocal functionals spread into a band, so that in our tests on CeRh₃B₂ and CePd₂Al₃, of three such metals, PBE's easy direction was wrong.", "The finest k-mesh has 1,344 points, with 142 empty bands and a smearing of 0.1 eV.", "In the calculated order, Mn spins are opposed in all of the Mn–Mn pairs at 2.93 Å and in none at 4.14 Å. In the calculated order, Ce spins are parallel out to 4.14 Å, and opposed in all of the Ce–Ce pairs at 5.77 Å and in none at 5.86 Å. The real crystal's pattern can be another.", "The remaining notes are on the crystal's structure and ground state.", "r²SCAN leaves the 4f electron of trivalent Ce at the Fermi level, which can make an insulator a metal. A partly filled 4f shell has several states in r²SCAN, and a calculation can end in one that is up to 0.1 eV per atom above the lowest.", "r²SCAN can give a metal moments that are too large, or that the real one lacks, and can choose the wrong order.", "r²SCAN's large moments on Mn made several metals' volumes over 5% too large in our tests."], "caution": "The crystal's structure or ground state is in some doubt; see the notes after the results.", "values": {"anisotropy_constant_MJ_per_m3": null}, "structure": {"origin_choice": 2, "cell": {"a": 4.144, "c": 7.336}, "sites": [["Ce", "2c", 0.25, 0.25, 0.3386], ["Mn", "2a", 0.75, 0.25, 0], ["Si", "2c", 0.25, 0.25, 0.7962]], "relaxed_in": "r²SCAN", "starting_structure": "a calculated one from the Materials Project"}, "ground_state": {"method": "r²SCAN", "program": "dft", "energy_above_hull_meV_per_atom": 0, "magnetic_order": "antiferromagnetic"}, "notes_on_the_results": {"notes": ["Spin–orbit coupling is added to the collinear state by second variation. In r²SCAN the spin moments within atomic spheres are Ce ±1.16, Mn ±3.60 μB. The magnetic atoms are taken to be those of Ce and Mn.", "The easiest direction comes out as a. Spins along c cost 0.138 meV per magnetic atom more, and along b, the hardest, 0.278. The barrier between the first two is K = 0.70 MJ/m³, to within about 0.02 from the k-points and their smearing. The order has less symmetry than the crystal, and these directions are for one of its domains.", "Orbital moments within atomic spheres, in second variation, with the spins along a and then along c, and positive where parallel to the atom's spin: Ce −0.217 and −0.207; Mn −0.003 and −0.006 μB.", "The remaining notes are on the crystal's structure and ground state.", "Learned potentials relaxed some other structures of this formula and put them higher, and DFT didn't calculate them, so one may still be lower.", "In its magnetic order, a distortion strains the crystal by up to 0.8% and shifts atoms by up to 0.03 Å, which is averaged out in the structure that is given."]}, "run_times": {"this_property": ["r²SCAN single point with force-theorem magnetic anisotropy, 2 runs (12 atoms, 168 k-points, spin-polarised): 54 s and 2.6 min (1,344-point k-mesh for the non-self-consistent bands) on 16 vCPUs (AMD EPYC).", "pymatgen, Ewald sums of magnetic dipoles: 1 s on 4 vCPUs (AMD EPYC).", "Together these used 56 vCPU-minutes."]}}